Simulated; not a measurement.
{"formula": "GaAsO4", "space_group": "P3_121", "property": "point defect", "of": {"defect": "Mo on As's site"}, "method": {"name": "DD-RSH-CAM supercell at one k-point, with the atoms held where r²SCAN left them after a search in PBEsol, and corrected for its size", "program": "VASP 6.6.1, with our DFT code for the band gap and the permittivities, and pydefect 0.10.1 for the correction", "known_error": "Seventeen donors' levels were 0.19 eV from measured ones on average, but the six deeper than 0.1 eV were 0.4 off and the worst 1.7."}, "notes": ["Charges from +1 to −1 were calculated, in a supercell of 72 atoms whose images lie 10.0 Å apart. There, at one mean-value k-point, away from Γ, VASP relaxed eight defect structures with PBEsol, and then, with r²SCAN, the best at each charge that the defect held. A relaxation stops, often at its first step in the second functional, once it is predicted to gain under 4 meV more in the first or 8 meV in the second, and that gain is counted. One that runs out of steps may have up to 50 meV left. The size correction (after Kumagai and Oba) uses a static permittivity of 5.9 to 6.0 by axis.", "Only the nearest neighbours are listed, so longer bonds may be left out.", "In our tests on nine oxides of Zn, Cd or main-group metals, DD-RSH-CAM's gap was always wider than the measured one, by 0.7 eV on average. So this gap may be too wide, and levels may lie nearer one edge or both than is given.", "The remaining notes are on the crystal's structure and ground state.", "The gap in r²SCAN is typically 20 to 30% too narrow, by our tests."], "caution": "Some of these results are doubtful; see the notes after them.", "structure": {"cell": {"a": 4.999, "c": 11.439}, "sites": [["Ga", "3a", 0.451, 0, "1/3"], ["As", "3b", 0.4491, 0, "5/6"], ["O", "6c", 0.0801, 0.6825, 0.2836], ["O", "6c", 0.1014, 0.7044, 0.7949]], "relaxed_in": "r²SCAN", "starting_structure": "a measured one from the Crystallography Open Database"}, "values": {"host_band_gap_eV": 7.95, "stable_charges": [1, 0, -1], "transition_levels": [{"charges": "+1/0", "above_valence_band_eV": 5.6, "below_conduction_band_eV": 2.35}, {"charges": "0/-1", "above_valence_band_eV": 7.4, "below_conduction_band_eV": 0.55}]}, "ground_state": {"method": "r²SCAN", "program": "our DFT code", "energy_above_hull_meV_per_atom": 0, "magnetic_order": "none"}, "notes_on_the_results": {"notes": ["VASP then ran DD-RSH-CAM on three of the defect's structures and on the perfect cell, with the atoms held. Those are the states that were stable in r²SCAN or might become so, and the hybrid hasn't tested any other charge. The valence-band top is the perfect cell's highest level, moved by r²SCAN's step from its k-point to the true top, and the gap of 8.0 eV is DD-RSH-CAM's by our DFT code. DD-RSH-CAM's share of exact exchange falls from 100% at short range to 34% at long range, which is the inverse of the crystal's electronic permittivity, and is half way between at 0.4 Å.", "As the Fermi level rises through the gap, the defect's charge goes from +1 to 0, then −1. (+1/0) lies 5.60 eV above the valence-band top and 2.35 eV below the conduction-band bottom. (0/−1) lies 7.40 eV above the valence-band top and 0.55 eV below the conduction-band bottom.", "Counting from the valence-band top, the study from r²SCAN's energies, in HSE06's gap of 5.4 eV, has (+1/−1) at 4.42 eV. That puts (+1/−1) 0.98 eV below HSE06's conduction-band bottom.", "At a charge of +1, it has 4 O at 1.77 Å, where As had 4 O at 1.68 Å. At a charge of 0, with one unpaired electron and 87% of the atoms' spin on one Mo, it has 4 O at 1.84 Å, where As had 4 O at 1.68 Å. At a charge of −1, it has 5 O at 1.80 to 1.90 Å, where As had 4 O at 1.68 Å, and lies 0.4 Å off the site, and one O atom has moved 1.3 Å towards the defect's site.", "At a charge of −1, DD-RSH-CAM leaves a force of 2.4 eV/Å, net of any in the perfect cell, on an atom, so that state might gain up to some tenths of an eV by relaxing.", "Where Mo has a partly filled d or f shell, its levels are less sure, since its structures and spins are r²SCAN's, and a hybrid too can misplace such a shell. At a charge of −1 the extra electrons spread widely from each of the search's usual starting structures that settled in PBEsol, whose conduction band lies too low. So three distorted starting structures were relaxed again at a k-point where that band lies 0.89 eV higher. The lowest structure that kept those electrons localised was relaxed in r²SCAN at the usual k-point, and kept them there too."]}, "run_times": {"this_property": ["Our DFT code, r²SCAN DFPT permittivity and Born charges with their ground state (18 atoms, 50 k-points, further k-points of its own for the field's response): 12 s on 16 vCPUs (AMD EPYC).", "Our DFT code, RPA@r²SCAN dielectric matrix at one q-point with its ground state (18 atoms, 4 k-points, 1,033 empty bands, 150 eV screening cutoff): 19 s on 16 vCPUs (AMD EPYC).", "Our DFT code, DD-RSH-CAM single point (18 atoms, 36 k-points): 49 s on 16 vCPUs (AMD EPYC).", "Our DFT code, r²SCAN single point (18 atoms, 50 k-points): 8 s on 4 vCPUs (AMD EPYC 9R45).", "Our DFT code, HSE06 single point (18 atoms, 36 k-points): 29 s on 16 vCPUs (AMD EPYC).", "Our DFT code, r²SCAN single point with band energies (18 atoms, 72 k-points, bands at 4 k-points): 12 s on 4 vCPUs (Intel Xeon 6975P-C).", "Our DFT code, r²SCAN DFPT Γ-point phonons, permittivity and Born charges with their ground state (18 atoms, 50 k-points, further k-points of its own for the field's response): 1.8 min on 4 vCPUs (Intel Xeon 6975P-C).", "pydefect, finite-size charge corrections, 10 runs: 2 to 3 s each on 4 vCPUs, summing to 22 s.", "Its runs, timed or not, include those on the perfect crystal, and the semilocal search for the defect's structures."]}}